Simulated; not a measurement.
{"property": "capture of carriers at a defect's level", "host": "monoclinic HfO₂", "formula": "HfO2", "space_group": "P2_1/c", "defect": "Sc on a site of Hf next to Sn on a site of Hf", "symbol": "Sc_Hf–Sn_Hf", "level": "(+1/0)", "method": "Every value is calculated by DFT, and not measured, in our plane-wave PAW DFT code. Each is under its method's name: the screened hybrid HSE06; DD-r²SCAN, which is r²SCAN with a share of 1/ε∞ = 0.22 of unscreened exact exchange; the middle-range hybrid HISS; or plain r²SCAN, whose gap is too narrow. The cell has 144 sites, on r²SCAN's lattice, with one mean-value k-point and smooth cutoffs centred on 510 eV (HSE06 and HISS) and 540 eV (DD-r²SCAN and r²SCAN). Each charge's start came from a search of many sites, shapes and spins in r²SCAN and HSE06, on an earlier build. HSE06 relaxed those starts. To find two states that a downhill path joins, one charge's structure is then given the other charge and relaxed. Each method relaxed both states at those spins, and followed each along the line through the minima, with closed shells kept unpolarised. Lower electronic states were searched for at both minima's structures, and not at the other points. The points take a looser SCF tolerance than the default, which moved a test's energy by under 0.2 meV. Where the carrier leaves its orbital on the defect, the difference of the two curves is extended as a straight line. Levels have Kumagai and Oba's correction (Phys. Rev. B 89, 195205), and count from that method's own band edges. The ions beyond the cell are added, as a second vibration that a point charge displaces, to the relaxation energies, Huang–Rhys factors, light, barriers and cross-sections. Cross-sections follow Alkauskas, Yan and Van de Walle (Phys. Rev. B 90, 075202), on each method's anharmonic curves. All take HSE06's electron–phonon coupling with the bands within 26 meV of the edge, uncorrected for the cell's charge, and a point charge's Sommerfeld factor at HSE06's harmonic mean mass. That analysis is by our own code. There is no spin–orbit coupling, dispersion term, vibrational entropy or narrowing of the gap by vibrations.", "lab_check": {"result": "This kind missed most of the marks that were set before it was compared with measurements. Only its levels passed. The figures are HSE06's, mostly for Si, Ge and GaN, and no gate oxide or silicon nitride was checked.", "levels": "Passed in HSE06 and DD-r²SCAN, and missed in the other two. 55 of 57 were found, and missed by 0.13 eV on average (10% of the gap), and by up to 0.67. DD-r²SCAN's missed by 0.13, HISS's by 0.18 and r²SCAN's by 0.28. Differences within a host missed by 0.14 eV, which is 90% of their mean size, though those over 0.2 eV had the right sign in 93% of pairs. The only three in oxides (Ga₂O₃ and ZnO) were all about 0.4 eV too shallow (34 to 71% of their depth). HSE06's gaps of GaN and AlN are 8% too narrow, and the other hybrids' 5 to 16% too wide. Oxides' gaps may be further off.", "relaxation_energies": "Missed. 20 were too large by 0.17 eV on average (53% of the measured mean), as an offset and not a factor, and the other hybrids' were larger still. In GaN about 0.07 eV of that comes from how the measured ones are defined. Changes within a host were good to 28%, and those over 0.1 eV had the right sign in 96% of pairs. Ten phonon energies were 37% too low, largely as they leave out the ions beyond the cell.", "light": "Missed. All 16 energies were too low, by 0.45 eV on average (17%; DD-r²SCAN's missed by 12% and HISS's by 11%) and by up to 1.3 in ZnO, though changes over 0.2 eV within a host all had the right sign. Ten widths in GaN were within 11% on average, but their order was unreliable.", "cross_sections": "Missed badly. 30 of 44 got a value. The 16 that release under three times their relaxation energy were off by a median factor of 10, and by up to 10⁵. The other 14 were off by a median factor of about 6,000, and by up to 10¹⁰ or more, nearly all too low, as were all 7 at attractive centres.", "barriers": "Missed. The cross-sections' own had a value for only 11, which missed by 0.02 eV on average, or as much as their size. Of the 16 classical barriers on the curves, 8 were under 0.1 eV, and the rest were 0.12 to 2.3 eV. So a high barrier or a small cross-section here doesn't show that the real capture is slow."}, "known_error": "A random sample, of 69 levels of 25 defects, was repeated in HSE06 in a cell about twice as large, at one k-point. In gaps over 2 eV the levels moved by 0.3% of the gap on average, the relaxation energies by 1.5% of their mean and the barriers by 5% of theirs. In narrower gaps those were 1.3%, 7% and 27%, the last mostly in a few cases. Cross-sections typically moved under twofold, but at worst by over 10⁵ (in Ge). By the later, fuller set of those repeats, about one in nine distances between the minima, and one in seven Huang–Rhys factors, moved by 10% or more. Searching 26 crossings in all coordinates changed their barriers by about 20% of their mean, and lowered 5 by over 0.1 eV. In a small cell, VASP's HSE06 repeated 172 sums of the two relaxation energies to 0.3% of their mean in the wider gaps, and to 0.5% in the narrower. In one more it ended in another electronic state, and was 55% higher. A barrier that rests on an extended curve is rough. Searching 61 defects again, with three times the random moves, found a lower state at 7 of their 183 stable charges (4%).", "definitions": "Q is the mass-weighted distance along the straight line from the higher charge's minimum (x = 0) to the lower's (x = 1). A charge's relaxation energy is its energy at the other's structure above its own minimum. Its phonon energy is from the cell's curvature along Q about that minimum, and its Huang–Rhys factor counts the phonons in its relaxation. A barrier on the curves is the least classical energy at which the two states meet, with the carrier at its band's edge. Tunnelling or a crossing off the line can make a real activation energy far lower, and a repulsive centre's field adds to it. Marcus's is (released − λ)²/4λ, for the mean relaxation energy λ, where the two are within twofold. A capture is inverted if it releases more than the final charge's relaxation energy. Light's energies are vertical ones, between the level and that band's edge. They're given where they lie in the gap and both charges keep the carrier on the defect, and don't show that it glows. A width is at half height, for a Gaussian. It takes one vibration along the line for all those in the cell, and so is narrower than they would give wherever soft and stiff ones both take part. A cross-section is for direct capture by many phonons alone, into one final structure, and is the coefficient over √(3kT/m), with the density-of-states mass. It leaves out capture through excited or hydrogen-like states, other vibrations, Auger capture and light, so a real one can be far larger. The carrier is taken to be in its band, though many oxides trap holes by themselves. A host's atom between the sites, with an empty site beside it, has sometimes just swung aside by about 1 Å, with its bonds whole. A small v is a vacancy.", "notes_with_values_in_HSE06_unless_they_name_another_method": ["In this host HSE06 traps a hole with no defect, about 0.11 eV from its band's edge. So a defect binds one only by as much as its level is deeper than that.", "Some of these results are doubtful; see the notes after them."], "band_gap_eV": {"HSE06": 5.72, "DD-r²SCAN": 6.58, "HISS": 6.58, "r²SCAN": 4.59}, "level_above_valence_band_eV": {"HSE06": 0.17, "DD-r²SCAN": 0.64, "HISS": 0.65}, "distance_between_the_minima_u½Å": {"HSE06": 3.15, "DD-r²SCAN": 3.36, "HISS": 3.51}, "longest_move_of_an_atom_Å": {"HSE06": 0.16, "DD-r²SCAN": 0.17, "HISS": 0.18}, "part_of_each_relaxation_energy_from_ions_beyond_the_cell_eV": 0.28, "states": [{"charge": 1, "net_spin_μB": 2, "structure_in_HSE06": "One Sc lies on a 7-fold site of Hf, with 7 O at 2.04 to 2.34 Å. One Sn lies on a 7-fold site of Hf, with 7 O at 2.03 to 2.35 Å. Those two atoms are 3.86 Å apart.", "relaxation_is_a_rough_one_from_an_extended_curve_in": "HSE06, DD-r²SCAN and HISS", "relaxation_energy_eV": {"HSE06": 0.89, "DD-r²SCAN": 1.16, "HISS": 1.28}, "phonon_energy_meV": {"HSE06": 25, "DD-r²SCAN": 26, "HISS": 27}, "Huang_Rhys_factor": {"HSE06": 28.0, "DD-r²SCAN": 37.0, "HISS": 40.0}}, {"charge": 0, "net_spin_μB": 1, "structure_in_HSE06": "One Sc lies on a 7-fold site of Hf, with 7 O at 2.04 to 2.34 Å. One Sn lies on a 7-fold site of Hf, with 7 O at 2.03 to 2.42 Å. Those two atoms are 3.88 Å apart.", "relaxation_energy_eV": {"HSE06": 1.21, "DD-r²SCAN": 1.33, "HISS": 1.44}, "phonon_energy_meV": {"HSE06": 29, "DD-r²SCAN": 29, "HISS": 29}, "Huang_Rhys_factor": {"HSE06": 36.0, "DD-r²SCAN": 40.0, "HISS": 43.0}}], "electron_capture": {"reaction": "Sc_Hf–Sn_Hf(+1) + e⁻ → Sc_Hf–Sn_Hf(0)", "centre": "attractive", "energy_released_eV": {"HSE06": 5.55, "DD-r²SCAN": 5.94, "HISS": 5.93}, "barrier_rests_on_an_extended_curve_in": "HSE06, DD-r²SCAN and HISS", "barrier_on_the_curves_eV": {"HSE06": "over 2.5", "DD-r²SCAN": "over 2.5", "HISS": "over 2.5"}, "Marcus's_barrier_eV": {"HSE06": "over 2.5", "DD-r²SCAN": "over 2.5", "HISS": "over 2.5"}, "emitted_light_eV": {"HSE06": 4.34, "DD-r²SCAN": 4.61, "HISS": 4.49}, "its_width_at_0_K_eV": {"HSE06": 0.53, "DD-r²SCAN": 0.54, "HISS": 0.55}, "doubts_on_the_cross_section": "In HSE06 the capture releases over three times its relaxation energy, where one vibration gives far too little, and other routes usually take over. An attractive centre often captures much faster through its hydrogen-like states.", "direct_multiphonon_cross_section_at_300_K_cm²": {"HSE06": "under 1e-24", "DD-r²SCAN": "under 1e-24", "HISS": "under 1e-24"}, "in_HSE06": {"coupling_eV_per_u½Å": 0.011, "coupling_taken_at": "Sc_Hf–Sn_Hf(+1)", "Sommerfeld_factor_at_300_K": 10.0}}, "hole_capture": {"reaction": "Sc_Hf–Sn_Hf(0) + h⁺ → Sc_Hf–Sn_Hf(+1)", "centre": "neutral", "energy_released_eV": {"HSE06": 0.17, "DD-r²SCAN": 0.64, "HISS": 0.65}, "barrier_rests_on_an_extended_curve_in": "HSE06 and DD-r²SCAN", "barrier_on_the_curves_eV": {"DD-r²SCAN": 0.06, "HISS": 0.09}, "Marcus's_barrier_eV": {"HSE06": 0.18, "DD-r²SCAN": 0.07, "HISS": 0.09}, "absorbed_light_that_frees_the_carrier_eV": {"HSE06": 1.38, "DD-r²SCAN": 1.97, "HISS": 2.09}, "doubts_on_the_cross_section": "A value over 1.4e-14 cm² passes what s-wave scattering allows at 300 K, so it only shows that the capture is very fast.", "direct_multiphonon_cross_section_at_300_K_cm²": {"HSE06": 2.9e-16, "DD-r²SCAN": 1.4e-14, "HISS": 5.2e-15}, "its_range_among_the_hybrids_in_decades": 1.7, "in_HSE06": {"coupling_eV_per_u½Å": 0.061, "coupling_taken_at": "Sc_Hf–Sn_Hf(+1)", "Sommerfeld_factor_at_300_K": 1.0, "coefficient_at_300_K_cm³_per_s": 1.9e-09, "cross_section_cm²": {"150 K": 1.6e-17, "450 K": 1e-15}, "its_activation_energy_near_300_K_eV": 0.09}}, "agreement_between_methods": {"the_level_lies": {"in the gap's lower half": "HSE06, DD-r²SCAN and HISS"}, "the_lower_barrier_on_the_curves_is": {"the hole's": "HSE06, DD-r²SCAN and HISS"}, "the_electron's_capture_is": {"inverted": "HSE06, DD-r²SCAN and HISS"}, "the_hole's_capture_is": {"not inverted": "HSE06, DD-r²SCAN and HISS"}, "range_of_λ_among_the_hybrids_as_percent_of_its_mean": 25}, "atoms_in_HSE06": {"orbital_that_takes_the_carrier": "By Löwdin's projections at x = 0.5 and one k-point, which can make like atoms differ, it has 50% on O9 (mostly p), 10% on O13 (mostly p), 8% on O15 (mostly p) and 5% on O4 (mostly p), and 6% on the half of the atoms that is furthest from the defect.", "bonds_and_near_distances_that_change_most_Å_from_+1_to_0": ["O9–Sn1 2.159 → 2.040", "O9–Hf2 2.171 → 2.055", "Hf1–O9 2.243 → 2.138", "O14–Hf2 2.197 → 2.297", "O16–Hf2 2.089 → 2.177", "O6–Sn1 2.114 → 2.193"], "columns": "atom | place at x = 0, in Å from the defect's middle | move to x = 1, in Å | moments at x = 0 and 1, in μB | Bader charges likewise", "nearest_atoms": ["Sc1 | 0.21 1.40 -1.31 | 0.01 -0.01 -0.01 | 0.00 0.00 | 2.18 2.18", "Sn1 | -0.21 -1.40 1.31 | 0.08 -0.07 -0.02 | 0.01 0.00 | 2.63 2.62", "O1 | 1.57 -0.44 1.49 | 0.01 0.03 0.04 | 0.03 0.00 | -1.33 -1.35", "O2 | 2.02 0.46 -1.12 | 0.00 -0.02 0.01 | 0.04 0.03 | -1.33 -1.34", "O3 | -0.86 -0.09 -0.14 | 0.02 -0.04 0.00 | 0.00 0.00 | -1.37 -1.37", "O4 | 0.62 -2.22 3.05 | -0.01 0.05 0.08 | 0.04 0.00 | -1.33 -1.35", "O5 | -1.72 -2.59 2.19 | 0.02 -0.01 -0.01 | 0.00 0.00 | -1.39 -1.39", "O6 | -1.24 0.05 2.45 | 0.01 -0.01 -0.01 | 0.00 0.00 | -1.39 -1.39", "O7 | -0.42 0.00 -2.79 | 0.00 0.00 -0.01 | 0.00 0.00 | -1.40 -1.41", "O8 | 1.02 2.18 0.50 | 0.02 0.02 -0.02 | 0.02 0.03 | -1.34 -1.34", "O9 | 1.07 -2.93 0.48 | -0.09 -0.07 0.02 | 0.73 0.00 | -0.86 -1.35", "O10 | 1.52 2.96 -2.09 | 0.00 0.00 -0.02 | 0.77 0.77 | -0.85 -0.85", "O11 | -1.33 2.62 -0.38 | 0.01 -0.02 0.00 | 0.00 0.00 | -1.41 -1.41", "O12 | -0.84 2.59 -3.03 | 0.00 -0.01 0.00 | 0.01 0.00 | -1.40 -1.41", "Hf1 | 0.23 -3.72 -1.44 | 0.02 0.06 0.05 | 0.00 0.00 | 2.77 2.77", "O13 | 1.43 -2.17 -2.02 | 0.01 0.00 -0.09 | 0.09 0.00 | -1.32 -1.36", "O14 | 3.91 -5.18 2.42 | -0.02 0.01 0.01 | 0.01 0.01 | -1.40 -1.41", "Hf2 | 2.84 -4.15 0.80 | -0.14 0.07 -0.01 | 0.00 0.00 | 2.76 2.77", "O15 | 1.53 -5.51 1.53 | 0.03 -0.10 -0.01 | 0.05 0.00 | -1.34 -1.36", "O16 | 4.32 -5.23 -0.19 | -0.04 0.03 0.01 | 0.00 0.00 | -1.40 -1.41"]}, "curves_in_HSE06": {"columns": "x | Q in u½Å | the cell's energy in eV above its own minimum, of Sc_Hf–Sn_Hf(+1) | of Sc_Hf–Sn_Hf(0). Brackets mark a point that the curve leaves out, as one charge's electrons are changing their state there or before it, and a dash one that wasn't obtained.", "points": ["-1.78 | -5.60 | 2.598 | –", "-1.31 | -4.14 | 1.403 | –", "-0.87 | -2.75 | 0.609 | –", "-0.47 | -1.47 | 0.168 | (1.339)", "0.00 | 0.00 | 0.000 | 0.923", "0.25 | 0.79 | 0.042 | 0.525", "0.50 | 1.57 | 0.146 | 0.236", "0.75 | 2.36 | (0.230) | 0.060", "1.00 | 3.15 | (0.221) | 0.000", "1.38 | 4.36 | (0.350) | 0.145", "1.78 | 5.60 | (0.784) | 0.607", "2.18 | 6.85 | (1.552) | 1.407", "2.59 | 8.14 | (2.717) | 2.608"]}, "host_crystal": {"primitive_cell_Å": ["5.1136 0.0000 -0.0068", "0.0000 5.1816 0.0000", "-0.8647 0.0000 5.2237"], "supercell_matrix": [[-1, 2, -1], [1, 2, 1], [2, -1, -1]], "nearest_image_Å": 12.4, "means_over_directions_in_r²SCAN": {"optical_permittivity": 4.55, "static_permittivity": 17.6, "mean_longitudinal_optical_phonon_meV": 83}, "masses_of_one_band_and_valley_in_HSE06": {"electron": {"density_of_states": 1.6, "harmonic_mean": 1.3}, "hole": {"density_of_states": 3.1, "harmonic_mean": 2.7}}}, "notes_on_the_results": {"notes_with_values_in_HSE06_unless_they_name_another_method": ["This Sc_Hf–Sn_Hf(+1) lies 0.16 eV above the lowest that was found at that charge, and so is metastable. The level between the two charges' lowest states is at 0.34 eV from the valence band's edge.", "In DD-r²SCAN the carrier changes its orbital on the defect between the minima. The curves keep to one orbital, so barriers beyond that change are less sure.", "In r²SCAN a carrier spread over the cell on relaxing, so there are no values.", "With no defect, this host traps two holes in HSE06 as an O–O bond, and this level is little deeper than that, if at all. "]}, "run_times": ["HSE06 relaxation and search for lower electronic states in our DFT code, 3 runs (144 atoms): 36 to 57 s each on one H100.", "HSE06 in our DFT code: both charges' relaxations, the points of both curves, and the searches for lower electronic states (144 atoms): 340 s on one H100.", "HSE06 relaxation of the perfect supercell, and band edges in the primitive cell, in our DFT code (144 atoms): 19 s on one H200.", "HSE06 electron–phonon couplings with the band edges in our DFT code (144 atoms): 132 s on one H100.", "DD-r²SCAN in our DFT code: both charges' relaxations, the points of both curves, and the searches for lower electronic states (144 atoms): 450 s on one H100.", "DD-r²SCAN relaxation of the perfect supercell, and band edges in the primitive cell, in our DFT code (144 atoms): 17 s on one H200.", "HISS in our DFT code: both charges' relaxations, the points of both curves, and the searches for lower electronic states (144 atoms): 478 s on one H100.", "HISS relaxation of the perfect supercell, and band edges in the primitive cell, in our DFT code (144 atoms): 49 s on one H200.", "r²SCAN in our DFT code: both charges' relaxations, the points of both curves, and the searches for lower electronic states (144 atoms): 2,033 s on 32 vCPUs (AMD EPYC 9755).", "r²SCAN relaxation of the perfect supercell, and band edges in the primitive cell, in our DFT code (144 atoms): 20 s on 32 vCPUs (AMD EPYC)."]}